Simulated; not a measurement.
{"formula": "MnFe3V2(PO4)6", "space_group": "P1", "property": "electric field gradients and quadrupole couplings", "method": {"name": "r²SCAN+U (U = 1.7 eV on Mn, 2.5 eV on Fe and 1 eV on V)", "program": "dft", "known_error": "In our tests on 74 crystals, none a known magnet or with a U, 83 quadrupole couplings lay typically 10% from the measured ones, but small ones can be far off, and in four salts with nearly degenerate d orbitals Fe's Mössbauer splittings were mostly 1.6 to 3 times too large."}, "notes": ["The gradients are for atoms at rest. Vzz is the tensor's principal value of largest size. A coupling is the size of eQVzz/h, for the isotope's tabulated quadrupole moment Q (Stone, IAEA, INDC(NDS)-0833, 2021). A site's number counts its element's sites in the structure's order.", "The gradients are those of the magnetic state, whose order, uneven filling of the orbitals or slight distortion can give a site a gradient or an asymmetry that the structure's symmetry forbids. Where it makes a site's atoms differ, the largest is given. An NQR line leaves out the hyperfine field of that order, which would split it.", "The remaining notes are on the crystal's structure and ground state.", "In our tests on oxides, the gap in r²SCAN with a U missed measured ones by 0.5 eV on average, and was about as often too wide as too narrow.", "r²SCAN+U can choose the wrong magnetic order, or give one to a crystal that really has none.", "With a U, an order of the d orbitals can distort a crystal far more than it really does."], "caution": "Some of these results are doubtful; see the notes after them.", "values": {"sites": {"Mn": {"Vzz_1e21_V_per_m2": -8.64, "asymmetry": 0.22, "isotope": "55Mn", "quadrupole_coupling_size_MHz": 69.0, "highest_NQR_line_MHz": 20.5}, "Fe1": {"Vzz_1e21_V_per_m2": 2.67, "asymmetry": 0.81}, "Fe2": {"Vzz_1e21_V_per_m2": 2.84, "asymmetry": 0.19}, "Fe3": {"Vzz_1e21_V_per_m2": 3.38, "asymmetry": 0.32}, "V1": {"Vzz_1e21_V_per_m2": -7.54, "asymmetry": 0.44, "Vzz_axis": "at 58° to its shortest bond (to O)", "isotope": "51V", "quadrupole_coupling_size_MHz": 9.49, "highest_NQR_line_MHz": 1.99}, "V2": {"Vzz_1e21_V_per_m2": -7.33, "asymmetry": 0.74, "Vzz_axis": "at 70° to its shortest bond (to O)", "isotope": "51V", "quadrupole_coupling_size_MHz": 9.22, "highest_NQR_line_MHz": 1.86}, "P1": {"Vzz_1e21_V_per_m2": 2.02, "asymmetry": 0.44}, "P2": {"Vzz_1e21_V_per_m2": 2.23, "asymmetry": 0.47}, "P3": {"Vzz_1e21_V_per_m2": 2.12, "asymmetry": 0.35}, "P4": {"Vzz_1e21_V_per_m2": 2.24, "asymmetry": 0.43}, "P5": {"Vzz_1e21_V_per_m2": -2.84, "asymmetry": 0.92}, "P6": {"Vzz_1e21_V_per_m2": 2.31, "asymmetry": 0.54}, "O1": {"Vzz_1e21_V_per_m2": 11.6, "asymmetry": 0.2, "isotope": "17O", "quadrupole_coupling_size_MHz": 7.2, "highest_NQR_line_MHz": 2.14}, "O2": {"Vzz_1e21_V_per_m2": 9.92, "asymmetry": 0.15, "isotope": "17O", "quadrupole_coupling_size_MHz": 6.14, "highest_NQR_line_MHz": 1.83}, "O3": {"Vzz_1e21_V_per_m2": 9.76, "asymmetry": 0.56, "isotope": "17O", "quadrupole_coupling_size_MHz": 6.04, "highest_NQR_line_MHz": 1.72}, "O4": {"Vzz_1e21_V_per_m2": 10.3, "asymmetry": 0.12, "isotope": "17O", "quadrupole_coupling_size_MHz": 6.36, "highest_NQR_line_MHz": 1.9}, "O5": {"Vzz_1e21_V_per_m2": 11.3, "asymmetry": 0.18, "isotope": "17O", "quadrupole_coupling_size_MHz": 7.01, "highest_NQR_line_MHz": 2.09}, "O6": {"Vzz_1e21_V_per_m2": 10.2, "asymmetry": 0.75, "isotope": "17O", "quadrupole_coupling_size_MHz": 6.32, "highest_NQR_line_MHz": 1.74}, "O7": {"Vzz_1e21_V_per_m2": 9.82, "asymmetry": 0.59, "isotope": "17O", "quadrupole_coupling_size_MHz": 6.08, "highest_NQR_line_MHz": 1.72}, "O8": {"Vzz_1e21_V_per_m2": 10.3, "asymmetry": 0.07, "isotope": "17O", "quadrupole_coupling_size_MHz": 6.39, "highest_NQR_line_MHz": 1.92}, "O9": {"Vzz_1e21_V_per_m2": 10.3, "asymmetry": 0.08, "isotope": "17O", "quadrupole_coupling_size_MHz": 6.37, "highest_NQR_line_MHz": 1.91}, "O10": {"Vzz_1e21_V_per_m2": 10.0, "asymmetry": 0.56, "isotope": "17O", "quadrupole_coupling_size_MHz": 6.2, "highest_NQR_line_MHz": 1.76}, "O11": {"Vzz_1e21_V_per_m2": 10.2, "asymmetry": 0.71, "isotope": "17O", "quadrupole_coupling_size_MHz": 6.3, "highest_NQR_line_MHz": 1.75}, "O12": {"Vzz_1e21_V_per_m2": 10.2, "asymmetry": 0.08, "isotope": "17O", "quadrupole_coupling_size_MHz": 6.31, "highest_NQR_line_MHz": 1.89}, "O13": {"Vzz_1e21_V_per_m2": 10.4, "asymmetry": 0.1, "isotope": "17O", "quadrupole_coupling_size_MHz": 6.43, "highest_NQR_line_MHz": 1.93}, "O14": {"Vzz_1e21_V_per_m2": 9.56, "asymmetry": 0.61, "isotope": "17O", "quadrupole_coupling_size_MHz": 5.92, "highest_NQR_line_MHz": 1.67}, "O15": {"Vzz_1e21_V_per_m2": 9.83, "asymmetry": 0.46, "isotope": "17O", "quadrupole_coupling_size_MHz": 6.09, "highest_NQR_line_MHz": 1.76}, "O16": {"Vzz_1e21_V_per_m2": 10.1, "asymmetry": 0.14, "isotope": "17O", "quadrupole_coupling_size_MHz": 6.24, "highest_NQR_line_MHz": 1.87}, "O17": {"Vzz_1e21_V_per_m2": 10.1, "asymmetry": 0.15, "isotope": "17O", "quadrupole_coupling_size_MHz": 6.26, "highest_NQR_line_MHz": 1.87}, "O18": {"Vzz_1e21_V_per_m2": -9.96, "asymmetry": 0.96, "isotope": "17O", "quadrupole_coupling_size_MHz": 6.16, "highest_NQR_line_MHz": 1.64}, "O19": {"Vzz_1e21_V_per_m2": 9.96, "asymmetry": 0.71, "isotope": "17O", "quadrupole_coupling_size_MHz": 6.17, "highest_NQR_line_MHz": 1.71}, "O20": {"Vzz_1e21_V_per_m2": 9.43, "asymmetry": 0.13, "isotope": "17O", "quadrupole_coupling_size_MHz": 5.83, "highest_NQR_line_MHz": 1.74}, "O21": {"Vzz_1e21_V_per_m2": 10.5, "asymmetry": 0.09, "isotope": "17O", "quadrupole_coupling_size_MHz": 6.48, "highest_NQR_line_MHz": 1.94}, "O22": {"Vzz_1e21_V_per_m2": -9.95, "asymmetry": 0.99, "isotope": "17O", "quadrupole_coupling_size_MHz": 6.16, "highest_NQR_line_MHz": 1.63}, "O23": {"Vzz_1e21_V_per_m2": 10.4, "asymmetry": 0.68, "isotope": "17O", "quadrupole_coupling_size_MHz": 6.41, "highest_NQR_line_MHz": 1.79}, "O24": {"Vzz_1e21_V_per_m2": 10.2, "asymmetry": 0.11, "isotope": "17O", "quadrupole_coupling_size_MHz": 6.31, "highest_NQR_line_MHz": 1.89}}}, "structure": {"cell": {"a": 8.224, "b": 8.346, "c": 8.454, "alpha": 61.13, "beta": 62.06, "gamma": 62.22}, "sites": [["Mn", "1a", 0, 0, 0], ["Fe", "1a", 0.2168, 0.206, 0.2048], ["Fe", "1a", 0.5085, 0.4968, 0.5016], ["Fe", "1a", 0.7171, 0.7073, 0.7038], ["V", "1a", 0.3616, 0.3531, 0.3539], ["V", "1a", 0.8625, 0.8513, 0.851], ["P", "1a", 0.1122, 0.3993, 0.8061], ["P", "1a", 0.3145, 0.898, 0.5992], ["P", "1a", 0.4053, 0.8077, 0.1022], ["P", "1a", 0.6126, 0.305, 0.9039], ["P", "1a", 0.81, 0.1028, 0.4036], ["P", "1a", 0.9121, 0.6046, 0.3052], ["O", "1a", 0.0401, 0.2402, 0.8499], ["O", "1a", 0.1082, 0.9076, 0.7459], ["O", "1a", 0.1171, 0.4514, 0.2883], ["O", "1a", 0.1863, 0.3574, 0.9596], ["O", "1a", 0.2492, 0.8532, 0.026], ["O", "1a", 0.2647, 0.4168, 0.605], ["O", "1a", 0.3027, 0.1032, 0.4466], ["O", "1a", 0.3628, 0.9603, 0.1757], ["O", "1a", 0.3674, 0.7456, 0.5206], ["O", "1a", 0.4175, 0.6034, 0.2571], ["O", "1a", 0.4579, 0.2876, 0.1033], ["O", "1a", 0.4646, 0.8539, 0.6819], ["O", "1a", 0.5437, 0.347, 0.7466], ["O", "1a", 0.6044, 0.2584, 0.4222], ["O", "1a", 0.6109, 0.7936, 0.9504], ["O", "1a", 0.6867, 0.4603, 0.8627], ["O", "1a", 0.7572, 0.5318, 0.3398], ["O", "1a", 0.7706, 0.1021, 0.9176], ["O", "1a", 0.7981, 0.9468, 0.6065], ["O", "1a", 0.8441, 0.0313, 0.2561], ["O", "1a", 0.8676, 0.6706, 0.4628], ["O", "1a", 0.9268, 0.7648, 0.1035], ["O", "1a", 0.956, 0.6013, 0.7918], ["O", "1a", 0.967, 0.1789, 0.3593]], "relaxed_in": "r²SCAN+U (U = 1.7 eV on Mn, 2.5 eV on Fe and 1 eV on V)", "starting_structure": "a calculated one from the Materials Project"}, "ground_state": {"method": "r²SCAN+U", "program": "dft", "energy_above_hull_meV_per_atom": 54, "magnetic_order": "ferrimagnetic"}, "notes_on_the_results": {"notes": ["By Löwdin's projections, V1's d orbitals hold 3.11 electrons, and dxy + dx²−y² − (dxz + dyz)/2 − dz² is −0.42, with z along the axis of Vzz; V2's d orbitals hold 3.11 electrons, and dxy + dx²−y² − (dxz + dyz)/2 − dz² is −0.41, with z along the axis of Vzz. These counts move charge from anions to cations, so they compare only between sites with like neighbours, and to about 0.03 electron. A positive imbalance makes Vzz more positive, but uneven p orbitals, which aren't counted, often outweigh it.", "Where the asymmetry is near 1, Vzz's sign and axis say little.", "The remaining notes are on the crystal's structure and ground state.", "The crystal's relaxation began in space group R3 with 36 atoms in the primitive cell, and didn't keep that symmetry.", "The electrons with a U may settle in several states, and this is the lowest that a search found in this cell."]}, "run_times": {"this_property": ["r²SCAN+U single point with electric field gradients (36 atoms, 144 k-points, spin-polarised): 5.0 min on 16 vCPUs (AMD EPYC).", "r²SCAN+U single point (36 atoms, 144 k-points, spin-polarised): 4.7 min on 16 vCPUs (AMD EPYC).", "Together these used 2.6 vCPU-hours."]}}